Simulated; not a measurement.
{"formula": "AgCrO2F2", "space_group": "P2_1/m", "property": "band gap", "method": {"name": "HSE06, without phonons or spin–orbit coupling", "program": "dft", "known_error": "In our tests on 44 magnetic insulators of 3d metals, HSE06 missed the measured gap, mostly an edge of absorption, by 0.7 eV on average, and was usually too wide."}, "notes": ["Whether the gap is direct is judged in the zone of the magnetic cell, which is twice as large as the crystal's primitive cell and folds its bands.", "The remaining notes are on the crystal's structure and ground state.", "r²SCAN+U can choose the wrong magnetic order, or give one to a crystal that really has none."], "caution": "The crystal's structure or ground state is in some doubt; see the notes after the results.", "values": {"band_gap_eV": 1.78, "gap_type": "indirect", "least_direct_gap_eV": 1.9, "sizes_of_the_largest_moments_within_atomic_spheres_μB": {"Cr": 1.17, "O": 0.36, "Ag": 0.16}}, "structure": {"cell": {"a": 6.669, "b": 3.581, "c": 6.906, "beta": 115.11}, "sites": [["Ag", "2e", 0.1673, 0.25, 0.2524], ["Cr", "2e", 0.3581, 0.25, 0.8021], ["O", "2e", 0.1726, 0.25, 0.5607], ["O", "2e", 0.5861, 0.25, 0.1242], ["F", "2e", 0.1251, 0.25, 0.9021], ["F", "2e", 0.5939, 0.25, 0.7197]], "relaxed_in": "r²SCAN+U (U = 1 eV on Cr)", "starting_structure": "a calculated one from the Open Quantum Materials Database"}, "ground_state": {"method": "r²SCAN+U", "program": "dft", "energy_above_hull_meV_per_atom": 95, "band_gap_eV": 0.83, "magnetic_order": "antiferromagnetic"}, "notes_on_the_results": {"notes": ["The remaining notes are on the crystal's structure and ground state.", "In its magnetic order, a distortion shifts atoms by up to 0.01 Å, which is averaged out in the structure that is given."]}, "run_times": {"this_property": ["HSE06 single point with band energies (24 atoms, 3×3×3 k-mesh, bands at 8 k-points, spin-polarised): 68 s on 16 vCPUs (AMD EPYC)."]}}